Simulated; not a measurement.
{"formula": "Mg14CoAlO16", "space_group": "P4/mmm", "property": "band gap", "method": {"name": "HSE06, without phonons or spin–orbit coupling", "program": "dft", "known_error": "In our tests on 44 magnetic insulators of 3d metals, HSE06 missed the measured gap, mostly an edge of absorption, by 0.7 eV on average, and was usually too wide."}, "notes": ["The remaining notes are on the crystal's structure and ground state.", "r²SCAN+U can choose the wrong magnetic order, or give one to a crystal that really has none."], "caution": "The crystal's structure or ground state is in some doubt; see the notes after the results.", "values": {"band_gap_eV": 1.88, "gap_type": null, "least_direct_gap_eV": null, "sizes_of_the_largest_moments_within_atomic_spheres_μB": {"Co": 1.82}}, "structure": {"cell": {"a": 8.41, "c": 4.195}, "sites": [["Mg", "2e", 0, 0.5, 0.5], ["Mg", "4k", 0.2445, 0.2445, 0.5], ["Mg", "4l", 0.2441, 0, 0], ["Mg", "4n", 0.2478, 0.5, 0], ["Co", "1b", 0, 0, 0.5], ["Al", "1d", 0.5, 0.5, 0.5], ["O", "1a", 0, 0, 0], ["O", "1c", 0.5, 0.5, 0], ["O", "2f", 0, 0.5, 0], ["O", "4j", 0.2511, 0.2511, 0], ["O", "4m", 0.267, 0, 0.5], ["O", "4o", 0.2711, 0.5, 0.5]], "relaxed_in": "r²SCAN+U (U = 2.3 eV on Co)", "starting_structure": "a calculated one from the Materials Project"}, "ground_state": {"method": "r²SCAN+U", "program": "dft", "energy_above_hull_meV_per_atom": 75, "band_gap_eV": 1.47, "magnetic_order": "antiferromagnetic"}, "notes_on_the_results": {"notes": ["Whether the gap is direct is left open, since the calculated cell, of 64 atoms, is nearly 32 copies of a smaller one, whose bands it folds together.", "The remaining notes are on the crystal's structure and ground state.", "The lowest calculated mixture of competing phases rests on the fitted energy of Co, with which that metal's compounds are usually off by 0.1 eV for each of its atoms, and seldom by over 0.3. Alloys and other metal-rich compounds of Co are left out in r²SCAN+U, and one of them might lower the mixture."]}, "run_times": {"this_property": ["HSE06 single point with band energies (64 atoms, 2×2×2 k-mesh, bands at 1 k-point, spin-polarised): 41 s on 32 vCPUs (Intel Xeon).", "PBEsol+U single point (64 atoms, 2×2×2 k-mesh, spin-polarised): 23 s on 4 vCPUs (Intel Xeon).", "HSE06 single point (64 atoms, 2×2×2 k-mesh, spin-polarised): 68 s on 16 vCPUs (Intel Xeon).", "Together these used 42 vCPU-minutes."]}}